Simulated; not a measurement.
{"formula": "MgCu4Sn", "space_group": "F-43m", "property": "Mössbauer parameters", "of": {"nucleus": "119Sn"}, "method": {"name": "r²SCAN", "program": "dft", "known_error": "In our tests its isomer shifts missed 27 measured ones by 0.12 mm/s on average, and its splittings were typically a quarter off, and too large for tin(II)."}, "notes": ["The parameters are for atoms at rest.", "The isomer shift is against CaSnO₃ or SnO₂, from the density at the nucleus by a straight line that is fitted to measured shifts. How well it ranks similar crystals hasn't been tested.", "The values leave out spin–orbit coupling."], "values": {"sites": {"Sn": {"isomer_shift_mm_per_s": 1.61, "quadrupole_splitting_mm_per_s": 0}}}, "structure": {"cell": {"a": 6.989}, "sites": [["Mg", "4a", 0, 0, 0], ["Cu", "16e", 0.6255, 0.6255, 0.6255], ["Sn", "4c", 0.25, 0.25, 0.25]], "relaxed_in": "r²SCAN", "starting_structure": "a calculated one from the Materials Project"}, "ground_state": {"method": "r²SCAN", "program": "dft", "energy_above_hull_meV_per_atom": 0, "magnetic_order": "none"}, "notes_on_the_results": {"notes": ["By Löwdin's projections, Sn's valence shell holds 1.60 s and 3.68 p electrons. These counts move charge from anions to cations, so they compare only between sites with like neighbours, and to about 0.03 electron. In a few test crystals an s electron was worth about +3.6 mm/s of shift, and a p electron −0.4."]}, "run_times": {"this_property": ["r²SCAN single point with electric field gradients, 2 runs (6 atoms): 18 s (13×13×13 k-mesh) and 37 s (17×17×17 k-mesh) on 4 vCPUs (AMD EPYC).", "r²SCAN single point (6 atoms, 1,024 k-points): 16 s on 4 vCPUs (AMD EPYC).", "Together these used 4.7 vCPU-minutes."]}}